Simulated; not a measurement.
{"formula": "YAl3N4", "space_group": "Cm", "property": "a dopant's or impurity's charge states, levels and formation energy", "of": {"defect": "interstitial Pd"}, "series": ["Guests between the atoms in YAl3N4 (Cm)", "Pd between the atoms in different crystals"], "results": {"r²SCAN": {"method": {"name": "r²SCAN supercell at one k-point, searched from several starting structures in PBEsol, corrected for its size, and set against HSE06's band edges", "program": "VASP 6.6.1 for the supercells and the alignment of the band edges, and our DFT code for the host's permittivities, gap in HSE06 and competing phases, with our own scripts for the search, the relaxations and the size correction", "known_error": "As it's run here, against 10 measured levels of interstitials (all in Si or Ge), this method was 0.08 eV off on average, or 7% of the gap (18% at worst), where guessing mid-gap is 27% off. Any that it didn't find in the gap (2) count as at its edge. That passed our mark. As it's run here, against 33 measured levels of 4d and 5d metals on a site (21 in Si or Ge), this method was 0.18 eV off on average, or 14% of the gap (35% at worst), and mostly too high, where guessing mid-gap is 26% off. Any that it didn't find in the gap (5) count as at its edge. That passed our mark. The tests of the method as it's run here weren't blind: the calculation, and our rules for which values count, were refined after results on those cases had been seen, though nothing was fitted to them. Formation energies were checked only for 8 interstitial 3d metals in Si, and were 0.43 eV (16%) from measured ones on average, and mostly too low.", "formation_energies": "They are VASP's, and aren't shifted to our DFT code's, since no repeat in that code gave one. Only one of the host's elements is set by our DFT code's formation energy of the host. VASP's PAW files here are lighter, and on 247 binary compounds such files' formation energies differed from our DFT code's by 2% on average, but by up to 0.6 eV an ion in oxides."}, "values": {"stable_charges": null, "transition_levels": null, "formation_energy_with_fermi_level_at_valence_band_top_eV": null, "formation_energy_with_fermi_level_in_mid_gap_eV": null}}, "HSE06": {"method": {"name": "HSE06 supercell at one k-point, with the atoms relaxed from where r²SCAN left them after a search in PBEsol, and corrected for its size", "program": "Our DFT code, after the semilocal runs in VASP 6.6.1, with our own scripts for the search, the relaxations and the size correction", "known_error": "As it's run here, against 9 measured levels of interstitials (all in Si or Ge), this method was 0.13 eV off on average, or 12% of the gap (28% at worst), where guessing mid-gap is 26% off. Any that it didn't find in the gap (2) count as at its edge. That missed our pass mark, since it lacked over a fifth of the levels. It gave no value for 1 more. As it's run here, against 33 measured levels of 4d and 5d metals on a site (21 in Si or Ge), this method was 0.12 eV off on average, or 10% of the gap (32% at worst), and mostly too high, where guessing mid-gap is 26% off. Any that it didn't find in the gap (6) count as at its edge. That passed our mark. The tests of the method as it's run here weren't blind: the calculation, and our rules for which values count, were refined after results on those cases had been seen, though nothing was fitted to them."}, "values": {"stable_charges": null, "transition_levels": null}}, "DD-RSH-CAM": {"method": {"name": "DD-RSH-CAM supercell at one k-point, with the atoms relaxed from where r²SCAN left them after a search in PBEsol, and corrected for its size", "program": "Our DFT code, after the semilocal runs in VASP 6.6.1, with our own scripts for the search, the relaxations and the size correction", "known_error": "As it's run here, against 9 measured levels of interstitials (all in Si or Ge), this method was 0.23 eV off on average, or 20% of the gap (54% at worst), and mostly too high, where guessing mid-gap is 26% off. Any that it didn't find in the gap (2) count as at its edge. That missed our pass mark, since it lacked over a fifth of the levels. It gave no value for 1 more. As it's run here, against 31 measured levels of 4d and 5d metals on a site (21 in Si or Ge), this method was 0.17 eV off on average, or 13% of the gap (32% at worst), and mostly too high, where guessing mid-gap is 25% off. Any that it didn't find in the gap (6) count as at its edge. That passed our mark. It gave no value for 2 more. The tests of the method as it's run here weren't blind: the calculation, and our rules for which values count, were refined after results on those cases had been seen, though nothing was fitted to them."}, "values": {"stable_charges": null, "transition_levels": null}}}, "agreement": "No functional gave this defect settled charges or levels, so there are none to compare.", "explaining_quantities": {"about": "These are for the first supercell, and the charges that came out stable, except those whose energy is only an estimate. Each functional relaxes from the last one's structure, and stops once it's predicted to gain under 8 meV more (16 in r²SCAN, after its first step), so distances may be a few hundredths of an Å off its own minimum, or still the last one's. One k-point can split bonds that should be equal, by as much as 6% for a soft centre in a narrow gap, and so a splitting of that size doesn't show a real distortion. A guest's move off its site may be false too. Orbitals are Kohn–Sham ones at the supercell's one k-point, which misses the band edges, and count from that functional's own valence-band top with no correction for the cell's charge, so they aren't transition levels. The nearest atoms needn't all be bonded.", "host_band_edges_on_r²SCAN's_structure_with_the_mean_potentials_aligned": {"r²SCAN": {"valence_band_top_eV": 0.0, "conduction_band_bottom_eV": 2.99}, "HSE06": {"valence_band_top_eV": -0.67, "conduction_band_bottom_eV": 3.04}}, "r²SCAN": {"moments_and_shares": "within VASP's atomic spheres", "by_charge": {"+3": {"is_settled": false, "nearest_atoms_Å": {"N": [2.2, 2.2, 2.35, 2.49, 2.52, 2.59], "Al": [2.66, 2.67, 2.69], "Y": [2.67]}, "largest_move_of_a_host_atom_Å": 1.03, "the_cell's_moment_μB": 1, "moment_on_the_guest_μB": 0.48, "highest_filled_orbital": {"eV": 0.0, "percent_on_the_guest": 23}, "lowest_empty_orbital": {"eV": 0.55, "percent_on_the_guest": 41}}, "+2": {"is_settled": false, "nearest_atoms_Å": {"N": [2.19, 2.19, 2.25], "Al": [2.44, 2.7]}, "largest_move_of_a_host_atom_Å": 1.09, "the_cell's_moment_μB": 2, "moment_on_the_guest_μB": 0.8, "highest_filled_orbital": {"eV": 0.02, "percent_on_the_guest": 12}, "lowest_empty_orbital": {"eV": 0.51, "percent_on_the_guest": 52}}, "+1": {"is_settled": false, "nearest_atoms_Å": {"N": [2.04, 2.16], "Al": [2.4, 2.41]}, "largest_move_of_a_host_atom_Å": 1.21, "the_cell's_moment_μB": 1, "moment_on_the_guest_μB": 0.36, "highest_filled_orbital": {"eV": 0.1, "percent_on_the_guest": 23}, "lowest_empty_orbital": {"eV": 0.66, "percent_on_the_guest": 45}}, "0": {"is_settled": false, "nearest_atoms_Å": {"N": [1.98, 2.15], "Al": [2.3, 2.37]}, "largest_move_of_a_host_atom_Å": 1.23, "the_cell's_moment_μB": 0, "highest_filled_orbital": {"eV": 0.27, "percent_on_the_guest": 43}, "lowest_empty_orbital": {"eV": 3.6, "percent_on_the_guest": 11}}, "-1": {"is_settled": false, "nearest_atoms_Å": {"N": [2.35, 2.37, 2.43], "Al": [2.36, 2.45, 2.47], "Y": [2.89]}, "largest_move_of_a_host_atom_Å": 0.9, "the_cell's_moment_μB": 1, "moment_on_the_guest_μB": 0.14, "highest_filled_orbital": {"eV": 1.75, "percent_on_the_guest": 30}, "lowest_empty_orbital": {"eV": 2.4, "percent_on_the_guest": 29}}}}}, "structure": {"host": {"relaxed_in": "r²SCAN", "relaxed_by": "our DFT code", "cell": {"a": 11.845, "b": 3.271, "c": 5.736, "beta": 118.34}, "sites": [["Y", "2a", 0, 0, 0], ["Al", "2a", 0.2359, 0, 0.8852], ["Al", "2a", 0.4979, 0, 0.4855], ["Al", "2a", 0.7508, 0, 0.414], ["N", "2a", 0.053, 0, 0.6809], ["N", "2a", 0.3036, 0, 0.2896], ["N", "2a", 0.5731, 0, 0.2669], ["N", "2a", 0.7878, 0, 0.784]], "starting_structure": "an ordered model of a disordered alloy, made by putting other elements into a structure from the Materials Project or the Crystallography Open Database and relaxing it with the learned potential PET-OMat"}, "defect_in_r²SCAN": {"supercell_vectors_Å": [[0.0, -9.812, 0.0], [9.133, 0.0, 5.029], [-8.634, -4.906, 5.067]], "the_16_nearest_atoms_from_the_guest_by_charge_Å": {"+3, not settled": [["N", -1.59, -1.5, -0.23], ["N", -1.61, 1.48, -0.23], ["N", 0.86, -0.03, 2.19], ["N", 2.01, 1.47, -0.11], ["N", -0.05, -0.02, -2.52], ["N", 2.07, -1.55, -0.12], ["Al", -2.6, -0.02, 0.57], ["Al", 1.39, 1.65, 1.57], ["Y", 2.09, -0.04, -1.66], ["Al", 1.4, -1.71, 1.55], ["Al", -1.04, 1.61, -2.17], ["Al", -1.04, -1.65, -2.17], ["Y", -0.93, -0.03, 3.46], ["N", -2.92, -0.02, 2.42], ["Y", 1.75, 3.21, -1.39], ["Al", -2.19, 3.21, 0.63]], "+2, not settled": [["N", 1.15, 0.04, 1.86], ["N", -1.49, -1.53, -0.51], ["N", -1.48, 1.62, -0.5], ["Al", -2.42, 0.06, 0.33], ["Al", 1.74, -1.65, 1.25], ["Al", 1.73, 1.73, 1.25], ["N", 0.13, 0.04, -2.76], ["Y", 2.17, 0.04, -1.74], ["N", 2.51, -1.56, -0.36], ["Al", -0.82, -1.6, -2.4], ["N", 2.49, 1.65, -0.37], ["Al", -0.82, 1.68, -2.39], ["Y", -0.64, 0.04, 3.18], ["N", -2.66, 0.05, 2.18], ["Al", -2.03, -3.21, 0.38], ["N", 1.06, -3.27, 1.82]], "+1, not settled": [["N", -1.49, -1.0, -0.96], ["N", 1.33, 0.61, 1.58], ["Al", -2.3, 0.68, -0.04], ["Al", 1.93, -1.1, 0.94], ["N", -1.39, 2.21, -0.84], ["Y", -0.52, 0.64, 2.83], ["N", 2.69, -1.01, -0.68], ["Y", 2.13, 0.59, -1.98], ["Al", 1.81, 2.27, 0.89], ["Al", -0.75, -1.01, -2.78], ["N", -2.57, 0.64, 1.83], ["N", 0.19, 0.61, -3.17], ["Al", -2.0, -2.66, 0.0], ["N", 1.22, -2.73, 1.49], ["N", 2.6, 2.23, -0.71], ["Al", -0.72, 2.24, -2.7]], "0, not settled": [["N", -1.42, 0.71, -1.19], ["N", 1.3, -1.06, 1.35], ["Al", 2.03, 0.71, 0.81], ["Al", -2.02, -1.23, -0.05], ["Al", 0.98, -2.68, 0.3], ["Al", -1.95, 2.23, -0.15], ["N", -0.89, -2.76, -0.7], ["Y", -0.44, -1.06, 2.76], ["N", 2.84, 0.62, -0.79], ["N", 1.35, 2.35, 1.4], ["Al", -0.68, 0.59, -2.94], ["Y", 2.18, -0.96, -2.07], ["N", -2.46, -1.11, 1.8], ["N", 0.28, -1.04, -3.29], ["Y", -0.39, 2.16, 2.71], ["N", -2.4, 2.19, 1.73]], "-1, not settled": [["N", -0.31, 1.58, 1.71], ["Al", -1.5, -0.02, 1.83], ["N", -0.31, -1.62, 1.71], ["N", 1.1, -0.01, -2.16], ["Al", 0.07, 1.56, -1.89], ["Al", 0.07, -1.58, -1.89], ["Y", 2.82, -0.02, -0.67], ["Al", 1.6, 1.59, 1.97], ["Al", 1.6, -1.62, 1.97], ["N", -3.03, -0.02, 0.79], ["Y", -2.8, 1.56, -0.66], ["Y", -2.8, -1.59, -0.66], ["N", 2.98, 1.6, 0.72], ["N", -1.63, 1.62, -2.6], ["N", 2.98, -1.64, 0.72], ["N", 1.89, -0.02, 2.93]]}}}, "notes": {"on all the methods": ["Charges from +4 to −4 were calculated, in a supercell of 72 atoms whose images lie 9.8 Å apart. There, at one mean-value k-point, away from Γ, VASP relaxed 93 defect structures with PBEsol, and then, with r²SCAN, the best at each charge that the defect held. A relaxation stops, often at its first step in the second functional, once it is predicted to gain under 4 meV more in the first or 8 meV in the second (16 after its first step), and that gain is counted. One that runs out of steps may have up to 50 meV left. The size correction (after Kumagai and Oba) uses a static permittivity of 9.7 to 11.6 by axis.", "Only its likeliest places were calculated, so a lower one may have been missed.", "A guest that takes a host atom's site, and leaves that atom between the others, can count as this defect too, but the search often misses such forms. The values aren't compared with those of the two as separate defects, which may cost less.", "Every value leaves out spin–orbit coupling, which in r²SCAN hardly changes the host's gap.", "The host was relaxed with its symmetry kept. On a coarser k-mesh that both codes took, VASP's gap with the supercell's PAW files differs from our DFT code's in HSE06 by −0.021 eV (−0.6%), and in DD-RSH-CAM by −0.032 eV (−0.8%).", "DD-RSH-CAM's share of exact exchange comes from the electronic permittivity in r²SCAN, and wasn't made self-consistent. Fitted to the screening in the random-phase approximation on r²SCAN's bands, its inverse range is 1.39 Å⁻¹.", "The search can miss a lower structure. In the quickest 59 settled defects of a random sample, twelve further random starting structures at each charge that they held lowered the least energy at some Fermi level by over 0.1 eV in 8, in r²SCAN's first supercell, and by up to 1.3 eV (26% of that gap). This record's search had no such random structures.", "To scale any error here, 0.1 eV is 2.7% of this crystal's gap in HSE06. The tests and other runs of ours that the methods' notes cite mostly used earlier builds of the programs."], "on r²SCAN": ["The band edges are HSE06's, by our DFT code, 3.7 eV apart, with the top placed by VASP. Aligned by the mean electrostatic potential, HSE06's valence-band top lies 0.67 eV below r²SCAN's, and its conduction-band bottom 0.05 eV above r²SCAN's, whose gap is 2.99 eV with the supercell's settings. Unless it is said below, a deep level stays put while those edges move, so its depth changes by that edge's shift.", "The defect's levels aren't settled, since at a charge of −2, −3 and −4 a rearrangement reached the far half of the cell. Started from the same rearrangement, the perfect supercell gains nothing that matters in PBEsol, so the rearrangement is the defect's own, and reaches too far for this cell.", "The study goes on without counting those runs of the defect, so none of the numbers below is settled. That leaves no calculated state at a charge of −2, though one there may be stable. It may lie far lower, so any formation energy below may be far too high, and any charge beyond those that were calculated is a guess. As the Fermi level rises through the gap, the defect's charge goes from +3 to +2, then +1, then 0, then −1. (+3/+2) lies 0.06 eV above the valence-band top and 3.65 eV below the conduction-band bottom. (+2/+1) lies 0.40 eV above the valence-band top and 3.31 eV below the conduction-band bottom. (+1/0) lies 1.64 eV above the valence-band top and 2.07 eV below the conduction-band bottom. (0/−1) lies 3.17 eV above the valence-band top and 0.54 eV below the conduction-band bottom.", "At a charge of +2, with two unpaired electrons and 47% of the atoms' spin on one Pd, it has 3 N at 2.19 to 2.25 Å and 1 Al at 2.44 Å, and 2 Al atoms have moved 1.1 Å away from it. At a charge of +1, with one unpaired electron and 66% of the atoms' spin on one Pd and one N, it has 2 N at 2.04 to 2.16 Å and 2 Al at 2.41 Å, and 2 Al atoms have moved 1.1 to 1.2 Å off their sites. At a charge of +3, with one unpaired electron and 52% of the atoms' spin on one Pd, it has 6 N at 2.20 to 2.59 Å, 2 Al at 2.66 Å and 1 Y at 2.67 Å, and 2 Al atoms have moved 1.0 Å away from it. At a charge of 0, it has 2 N at 1.98 to 2.15 Å and 2 Al at 2.30 to 2.37 Å, and one Al atom has moved 1.2 Å away from it. At a charge of −1, with one unpaired electron and 39% of the atoms' spin on one Pd and one N, it has 3 N at 2.35 to 2.43 Å and 3 Al at 2.36 to 2.47 Å, and 2 N atoms have moved 0.9 Å off their sites.", "Formation energy, not settled: 2.22 eV with the Fermi level in mid-gap (0.12 eV at the valence-band top and 1.68 eV at the conduction-band bottom), under the conditions of growth that favour the defect most, with a chemical potential, counted from the element at 0 K, of −0.22 eV for Pd, in equilibrium with N₂ gas at 1000 K and 1 bar, solid YPd₃ from the Materials Project and solid YN from the Materials Project. These energies put the crystal 276 meV per atom above its competing phases of other formulas, so it is taken as level with them, which narrows the chemical potentials' range or fixes them.", "At a charge of +1 the defect can capture an electron from the conduction-band bottom, which frees 2.07 eV. Its luminescence isn't settled, since with the atoms held the charge of 0 came out below its relaxed state, so these numbers are only for information. The relaxation is −0.29 eV within the cell, and −0.10 eV with the correction for its size, which would put the emission's peak at 2.17 eV.", "At a charge of −2, −3 and −4 at least one starting structure didn't settle, or moved atoms too far out for this cell, and is left out. Where Pd has a partly filled d or f shell, its levels are less sure, since r²SCAN misplaces such a shell. The spin isn't settled, since with no unpaired electrons the charge of +2 lies only about 0.02 eV higher than with two. That near the valence-band top, and at so high a charge, (+3/+2) may not lie in the gap at all, given the error of the correction for the cell's size.", "These further numbers aren't settled. States at a charge of −2, −3 and −4 aren't counted, since a rearrangement reached the far half of the cell. If they are counted, then by r²SCAN's own states, at +4, +3, +2, +1, 0, −1, −2, −3 and −4, (0/−2) lies 0.84 eV below the conduction-band bottom, (−2/−3) lies 0.04 eV below the conduction-band bottom and the uncounted state at a charge of −4 misses being stable by 0.31 eV.", "The chemical potentials rest on energies at 0 K in r²SCAN, by our DFT code, of the elements, the host and any competing phases, each relaxed within its symmetry and searched for lower magnetic states in small cells. Those phases were picked from lists of known and predicted crystals by earlier calculations and learned potentials' estimates, so one may have been missed. Unmeasured cells that seem to be only the host with a little of the guest weren't counted.", "Only the nearest neighbours are listed, so longer bonds may be left out."], "on HSE06": ["The defect's levels aren't settled, since at a charge of −2, −3 and −4 a rearrangement reached the far half of the cell. Started from the same rearrangement, the perfect supercell gains nothing that matters in PBEsol, so the rearrangement is the defect's own, and reaches too far for this cell. The study goes on without counting those runs of the defect, so none of the numbers below is settled. That leaves no calculated state at a charge of −2, though one there may be stable. It may lie far lower, so any formation energy below may be far too high, and any charge beyond those that were calculated is a guess.", "Our DFT code then relaxed the perfect cell and twelve of the defect's structures in HSE06, on the same lattice. The perfect cell's atoms moved by up to 0.01 Å, which gained 0.02 eV, and the defect's structures were given the same moves beforehand. The valence-band top and the gap of 3.73 eV are HSE06's by our DFT code for the crystal's own cell, whose atoms were relaxed likewise, but on a k-mesh and with its symmetry kept. That widened the gap by 0.02 eV.", "At each structure's end our DFT code searched for a lower electronic state, with the net spin free. The atoms were held in that search, so it can miss a state that is lower only once they have moved. For the states that count it found none more than 0.03 eV lower.", "Its levels in HSE06 aren't settled, since not every run finished soundly.", "Counting from the valence-band top, the study from r²SCAN's energies, in HSE06's gap of 3.71 eV on r²SCAN's structure, has (+3/+2) at 0.06 eV; (+2/+1) at 0.40 eV; (+1/0) at 1.64 eV; (0/−1) at 3.17 eV.", "These further numbers aren't settled. States at a charge of −2, −3 and −4 aren't counted, since a rearrangement reached the far half of the cell before the hybrid's own relaxation. A state at a charge of −1 isn't counted, since in the hybrid even the atoms far from the defect moved a long way. If they are counted, then by HSE06's own states, at +4, +3, +2, +1, 0, −1, −2, −3 and −4, (+2/+1) lies 0.22 eV above the valence-band top, (+1/0) lies 1.52 eV above the valence-band top, (0/−2) lies 0.85 eV below the conduction-band bottom, (−2/−3) lies 0.04 eV below the conduction-band bottom, the uncounted state at a charge of −4 misses being stable by 0.16 eV and the uncounted state at a charge of −1 misses being stable by 0.02 eV."], "on DD-RSH-CAM": ["The defect's levels aren't settled, since at a charge of −2, −3 and −4 a rearrangement reached the far half of the cell. Started from the same rearrangement, the perfect supercell gains nothing that matters in PBEsol, so the rearrangement is the defect's own, and reaches too far for this cell. The study goes on without counting those runs of the defect, so none of the numbers below is settled. That leaves no calculated state at a charge of −2, though one there may be stable. It may lie far lower, so any formation energy below may be far too high, and any charge beyond those that were calculated is a guess.", "Our DFT code then relaxed the perfect cell and twelve of the defect's structures in DD-RSH-CAM, on the same lattice. The perfect cell's atoms moved by up to 0.01 Å, which gained 0.03 eV, and the defect's structures were given the same moves beforehand. The valence-band top and the gap of 4.26 eV are DD-RSH-CAM's by our DFT code for the crystal's own cell, whose atoms were relaxed likewise, but on a k-mesh and with its symmetry kept. That widened the gap by 0.04 eV. DD-RSH-CAM's share of exact exchange falls from 100% at short range to 20% at long range, which is the inverse of the crystal's electronic permittivity, and is half way between at 0.3 Å.", "At each structure's end our DFT code searched for a lower electronic state, with the net spin free. The atoms were held in that search, so it can miss a state that is lower only once they have moved. For the states that count it found none more than 0.03 eV lower.", "Its levels in DD-RSH-CAM aren't settled, since not every run finished soundly.", "Counting from the valence-band top, the study from r²SCAN's energies, in HSE06's gap of 3.7 eV, has (+3/+2) at 0.06 eV; (+2/+1) at 0.40 eV; (+1/0) at 1.64 eV; (0/−1) at 3.17 eV. That puts (+3/+2) 3.65 eV, (+2/+1) 3.31 eV, (+1/0) 2.07 eV and (0/−1) 0.54 eV below HSE06's conduction-band bottom.", "These further numbers aren't settled. A state at a charge of −1 isn't counted, since in the hybrid even the atoms far from the defect moved a long way. States at a charge of −2, −3 and −4 aren't counted, since a rearrangement reached the far half of the cell before the hybrid's own relaxation. If they are counted, then by DD-RSH-CAM's own states, at +4, +3, +2, +1, 0, −1, −2, −3 and −4, (+2/+1) lies 0.70 eV above the valence-band top, (+1/0) lies 2.10 eV below the conduction-band bottom, (0/−1) lies 1.08 eV below the conduction-band bottom, (−1/−2) lies 0.92 eV below the conduction-band bottom, (−2/−3) lies 0.12 eV below the conduction-band bottom and the uncounted state at a charge of −4 misses being stable by 0.09 eV."]}, "run_times": ["HSE06 single point, with a search for lower states, in our DFT code (72 atoms): 175 s on 8 vCPUs (AMD EPYC).", "HSE06 relaxation, with a search for lower states, in our DFT code, 13 runs (72 to 73 atoms): 117 to 2,103 s each on 8 vCPUs (AMD EPYC, Intel Xeon).", "HSE06 band edges of the host in our DFT code (8 atoms): 15 s on 16 vCPUs (AMD EPYC).", "HSE06 relaxation of the host's own cell in our DFT code (8 atoms): 34 s on 8 vCPUs (AMD EPYC).", "HSE06 band edges of the host in our DFT code (8 atoms): 35 s on 8 vCPUs (Intel Xeon).", "DD-RSH-CAM single point, with a search for lower states, in our DFT code (72 atoms): 261 s on 8 vCPUs (AMD EPYC).", "DD-RSH-CAM relaxation, with a search for lower states, in our DFT code, 13 runs (72 to 73 atoms): 179 to 3,039 s each on 8 vCPUs (AMD EPYC, Intel Xeon).", "DD-RSH-CAM band edges of the host in our DFT code (8 atoms): 25 s on 16 vCPUs (AMD EPYC).", "DD-RSH-CAM relaxation of the host's own cell in our DFT code (8 atoms): 42 s on 8 vCPUs (AMD EPYC).", "DD-RSH-CAM band edges of the host in our DFT code (8 atoms): 39 s on 8 vCPUs (AMD EPYC)."]}